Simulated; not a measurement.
{"formula": "Sr2CrN3", "space_group": "P-1", "property": "point defect", "of": {"defect": "S on N's site", "site": ["N", "2i", 0.1327, 0.3542, 0.7372]}, "method": {"name": "HSE06 supercell at one k-point, with the atoms held where r²SCAN left them after a search in PBEsol, and corrected for its size", "program": "VASP 6.6.1, with our DFT code for the band gap and the permittivities, and pydefect 0.10.1 for the correction", "known_error": "Twenty donors' levels were 0.13 eV from measured ones on average, but the eight deeper than 0.1 eV were 0.3 off and the worst 1.2."}, "notes": ["Only the nearest neighbours are listed, so longer bonds may be left out."], "caution": "Some of these results are doubtful; see the notes after them.", "structure": {"cell": {"a": 5.716, "b": 5.952, "c": 6.644, "alpha": 72.94, "beta": 67.99, "gamma": 64.38}, "sites": [["Sr", "2i", 0.0839, 0.1851, 0.1699], ["Sr", "2i", 0.3416, 0.557, 0.3032], ["Cr", "2i", 0.3617, 0.0575, 0.6819], ["N", "2i", 0.1327, 0.3542, 0.7372], ["N", "2i", 0.3089, 0.9163, 0.4923], ["N", "2i", 0.4003, 0.8377, 0.909]], "relaxed_in": "r²SCAN", "starting_structure": "a measured one from the Crystallography Open Database"}, "values": {"host_band_gap_eV": 1.95, "stable_charges": null, "transition_levels": [{"charges": "+1/0", "above_valence_band_eV": null, "below_conduction_band_eV": null}]}, "ground_state": {"method": "r²SCAN", "program": "our DFT code", "energy_above_hull_meV_per_atom": 0, "magnetic_order": "none"}, "notes_on_the_results": {"notes": ["Charges from +1 to −1 were calculated, in a supercell of 60 atoms whose images lie 9.5 Å apart. There, at one mean-value k-point, away from Γ, VASP relaxed ten defect structures with PBEsol, and then, with r²SCAN, the best at each charge that the defect held. A relaxation stops, often at its first step in the second functional, once it is predicted to gain under 4 meV more in the first or 8 meV in the second, and that gain is counted. One that runs out of steps may have up to 50 meV left. The size correction (after Kumagai and Oba) uses a static permittivity of 14.7 to 16.5 by axis. Of three sites it is on the one that is lowest at a charge of +1, by 0.21 and 0.46 eV in PBEsol. Its other charges were started only there, and on another site its levels may differ.", "VASP then ran HSE06 on two of the defect's structures and on the perfect cell, with the atoms held. Those are the states that were stable in r²SCAN or might become so, and the hybrid hasn't tested any other charge. The valence-band top is the perfect cell's highest level, moved by r²SCAN's step from its k-point to the true top, and the gap of 2.0 eV is HSE06's by our DFT code.", "As the Fermi level rises through the gap, the defect's charge seems to go from +1 to 0. (+1/0) isn't settled, and came out 0.41 eV above the valence-band top and 1.55 eV below the conduction-band bottom. No negative state was found to be stable in the gap.", "Counting from the valence-band top, the study from r²SCAN's energies, in the same gap, has (+1/0) at 0.89 eV.", "At a charge of +1, it has 1 Cr at 2.16 Å, where N had 1 Cr at 1.73 Å. At a charge of 0, with one unpaired electron, it has 1 Cr at 2.19 Å, where N had 1 Cr at 1.73 Å.", "At a charge of 0, HSE06 leaves a force of 0.8 eV/Å, net of any in the perfect cell, on an atom, so that state might gain up to some tenths of an eV by relaxing.", "At a charge of 0 the host's own atoms have taken moments in the hybrid, which the runs without spin lack. That can make it far too stable, so these levels and energies can't be trusted. At a charge of −1 the extra electrons spread widely from each of the search's usual starting structures that settled in PBEsol, whose conduction band lies too low. So three distorted starting structures were relaxed again at a k-point where that band lies 0.23 eV higher. None gave a settled structure with those electrons localised in the gap. A DX centre isn't ruled out.", "The remaining notes are on the crystal's structure and ground state.", "At its size, the gap in r²SCAN is typically 20 to 40% too narrow, by our tests, and can be under half the real one."]}, "run_times": {"this_property": ["Our DFT code, r²SCAN single point (12 atoms, 48 k-points): 9 s on 4 vCPUs (AMD EPYC).", "Our DFT code, HSE06 single point with band energies (12 atoms, 100 k-points, bands at 6 k-points): 2.6 min on 16 vCPUs (AMD EPYC).", "Our DFT code, r²SCAN single point with band energies (12 atoms, 100 k-points, bands at 4 k-points): 16 s on 4 vCPUs (AMD EPYC).", "Our DFT code, r²SCAN DFPT Γ-point phonons, permittivity and Born charges with their ground state (12 atoms, 120 k-points, further k-points of its own for the field's response): 59 s on 16 vCPUs (AMD EPYC).", "pydefect, finite-size charge corrections, 11 runs: 2 to 3 s each on 4 vCPUs (Intel Xeon), summing to 23 s.", "Its runs, timed or not, include those on the perfect crystal, and the semilocal search for the defect's structures."]}}